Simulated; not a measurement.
{"formula": "CuSeO3", "space_group": "P2_1/c", "property": "Bader charges", "method": {"name": "r²SCAN+U (U = 3 eV on Cu), with Bader's analysis of the density", "program": "our DFT code", "known_error": "In our tests on over 100 crystals, our DFT code's and VASP's mean charges of an element differed by 0.01 e in the median, and by about 0.3 e at most, in perchlorates, where our DFT code's match a calculation with all the electrons."}, "notes": ["A Bader charge is not an oxidation state: in a salt it's usually smaller, and in an alloy it also counts how the atoms share the space.", "Our own script averages the atoms' charges, and gives any maximum of the density on a bond between two like atoms of a non-metal or metalloid to those atoms.", "The remaining notes are on the crystal's structure and ground state.", "In our tests on ten oxides and oxychlorides of divalent Cu, the gap in r²SCAN with a U missed measured ones by 0.4 eV on average, and was from 1.0 too narrow to 0.4 too wide.", "r²SCAN+U can choose the wrong magnetic order, or give one to a crystal that really has none."], "structure": {"cell": {"a": 7.72, "b": 8.284, "c": 10.599, "beta": 127.28}, "sites": [["Cu", "4e", 0.0545, 0.2051, 0.0283], ["Cu", "4e", 0.2982, 0.1004, 0.8842], ["Se", "4e", 0.1462, 0.0305, 0.3297], ["Se", "4e", 0.4068, 0.6359, 0.2088], ["O", "4e", 0.0285, 0.565, 0.3693], ["O", "4e", 0.0387, 0.0623, 0.6573], ["O", "4e", 0.1616, 0.2186, 0.4102], ["O", "4e", 0.2516, 0.6988, 0.6599], ["O", "4e", 0.3526, 0.2204, 0.2307], ["O", "4e", 0.4597, 0.5823, 0.3877]], "relaxed_in": "r²SCAN+U (U = 3 eV on Cu)", "starting_structure": "a measured one from the Crystallography Open Database"}, "values": {"mean_charges_e": {"Cu": 1.3, "Se": 2.07, "O": -1.12}, "mean_basin_volumes_Å3": {"Cu": 9.9, "Se": 16.1, "O": 13.8}}, "ground_state": {"method": "r²SCAN+U", "program": "our DFT code", "energy_above_hull_meV_per_atom": 0, "magnetic_order": "antiferromagnetic"}, "run_times": {"this_property": ["Our DFT code, r²SCAN+U single point with Bader charges (80 atoms, 48 k-points, spin-polarised): 7.1 min on 16 vCPUs (AMD EPYC)."]}}